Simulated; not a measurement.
{"series": "Zr on Cd's site in different crystals", "what_changes": "the host, in order of its band gap", "about": "These values are gathered from the members' own records, and the series may have further members that aren't given here. A pair of members is compared in the methods that have both. The methods disagree on it if two put it in opposite orders, each by more than any stated margin, and it's otherwise too close to tell if one is within that margin. Signs are counted likewise. A percentage is null where the mean size is within the margin. Agreement between methods doesn't show that they're right.", "quantities": [{"quantity": "formation energy from the elements at 0 K, with the Fermi level in mid-gap, in eV", "methods_and_checks": ["The guest comes from its element at 0 K, and any atom that it replaces returns to its own, so no compound limits their chemical potentials. The Fermi level is in the middle of HSE06's gap, and each method has its own lowest charge there. The elements have r²SCAN's structures and magnetic orders in each method, but for weak moments and moves worth under 0.05 eV, and any change that r²SCAN found in a larger supercell is added in each. Unless it's noted otherwise, the r²SCAN and rev-vdW-DF2 values are VASP's, shifted by our DFT code's difference from it on single points in r²SCAN. The HSE06 value comes from the same code and supercells as its levels, with no dispersion forces. The rev-vdW-DF2 value comes from single points in VASP on r²SCAN's structures and spins, at each charge within 0.5 eV of the lowest in r²SCAN. HSE06's and rev-vdW-DF2's formation energies haven't been checked against measurements."], "members": [{"member": "CdSe (P6_3mc)", "note": "HSE06's value rests on elemental Zr, and a hybrid is poorly suited to a metal with partly filled d bands.", "r²SCAN+rVV10": -1.51, "HSE06": -1.49, "rev-vdW-DF2": -1.38}, {"member": "CdTe (F-43m)", "note": "HSE06's value rests on elemental Zr, and a hybrid is poorly suited to a metal with partly filled d bands.", "r²SCAN+rVV10": 0.07, "HSE06": 0.23, "rev-vdW-DF2": 0.2}, {"member": "CdS (F-43m)", "note": "HSE06's value rests on elemental Zr, and a hybrid is poorly suited to a metal with partly filled d bands.", "r²SCAN": -2.26, "HSE06": -2.22, "rev-vdW-DF2": -2.04}, {"member": "CdS (P6_3mc)", "note": "HSE06's value rests on elemental Zr, and a hybrid is poorly suited to a metal with partly filled d bands.", "r²SCAN+rVV10": -2.05, "HSE06": -2.05, "rev-vdW-DF2": -1.88}, {"member": "Mg3CdTe4 (P-43m)", "note": "HSE06's value rests on elemental Zr, and a hybrid is poorly suited to a metal with partly filled d bands.", "r²SCAN+rVV10": 0.51, "HSE06": 0.54, "rev-vdW-DF2": 0.78}], "agreement": {"margin": 0.1, "all methods": {"on_each_member's_sign": {"agree": 4, "disagree": 0, "too_close_to_tell": 1}, "on_each_pair's_order": {"agree": 10, "disagree": 0}}, "rev-vdW-DF2 against HSE06": {"on_each_member's_sign": {"agree": 5, "disagree": 0}, "on_each_pair's_order": {"agree": 10, "disagree": 0}, "mean_difference": 0.134, "mean_absolute_difference_as_percent_of_the_mean_size": 11.2, "mean_absolute_difference_in_changes_between_members_as_percent_of_their_mean_size": 7.8}, "r²SCAN+rVV10 against HSE06": {"on_each_member's_sign": {"agree": 3, "disagree": 0, "too_close_to_tell": 1}, "on_each_pair's_order": {"agree": 6, "disagree": 0}, "mean_difference": -0.0525, "mean_absolute_difference_as_percent_of_the_mean_size": 4.9, "mean_absolute_difference_in_changes_between_members_as_percent_of_their_mean_size": 5.2}}}, {"quantity": "the donor level, at which it stops being positive, in eV below the conduction-band bottom", "methods_and_checks": ["Each member is one guest atom in a supercell at one k-point, corrected for the cell's size, and usually by a larger cell in r²SCAN, which in narrow gaps has four. With VASP its structures were searched for in PBEsol and relaxed in r²SCAN, with rVV10 where that is named. The hybrids HSE06 and DD-RSH-CAM, in our DFT code, start mainly from those and from each other's, and r²SCAN's levels are set against HSE06's band edges, so the three aren't independent. Spin–orbit coupling is left out. Where an element has several sites, members may be on different ones. A value that isn't settled is left out, and the members' own records have further doubts. On 104 measured levels r²SCAN was 14% of the gap off on average, which passed our mark. It missed on 3d metals on a site and in Ge. On 105 measured levels HSE06 was 13% of the gap off on average, which passed our mark. It missed on 3d metals on a site, on interstitials and in Ge. On 98 measured levels DD-RSH-CAM was 16% of the gap off on average, which passed our mark. It missed on 3d metals on a site, on interstitials, in Ge, on single acceptors, on interstitial hydrogen and on 3d metals. The tests of the method as it's run here weren't blind: the calculation, and our rules for which values count, were refined after results on those cases had been seen, though nothing was fitted to them. In earlier blind tests against measurement, all three passed our mark on hydrogen and missed it on single donors, and r²SCAN passed it on 3d metals and missed it on single acceptors. A level in the gap is never negative, so the tally of signs says nothing here."], "members": [{"member": "CdTe (F-43m)", "r²SCAN+rVV10": 0.11, "HSE06": 0.08, "DD-RSH-CAM": 0.31}, {"member": "Mg3CdTe4 (P-43m)", "r²SCAN+rVV10": 0.8, "HSE06": 0.82, "DD-RSH-CAM": 1.18}], "agreement": {"margin": 0.05, "all methods": {"on_each_member's_sign": {"agree": 2, "disagree": 0}, "on_each_pair's_order": {"agree": 1, "disagree": 0}}, "HSE06 against r²SCAN+rVV10": {"on_each_member's_sign": {"agree": 2, "disagree": 0}, "on_each_pair's_order": {"agree": 1, "disagree": 0}, "mean_difference": -0.005, "mean_absolute_difference_as_percent_of_the_mean_size": 5.5, "mean_absolute_difference_in_changes_between_members_as_percent_of_their_mean_size": 7.2}, "DD-RSH-CAM against r²SCAN+rVV10": {"on_each_member's_sign": {"agree": 2, "disagree": 0}, "on_each_pair's_order": {"agree": 1, "disagree": 0}, "mean_difference": 0.29, "mean_absolute_difference_as_percent_of_the_mean_size": 63.7, "mean_absolute_difference_in_changes_between_members_as_percent_of_their_mean_size": 26.1}}}]}